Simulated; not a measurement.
{"formula": "Zr2Co2Al", "space_group": "P4/mbm", "property": "relaxed structure and formation energy", "method": {"name": "r²SCAN", "program": "dft", "known_error": "On magnetic metals in our tests, it missed measured formation enthalpies by 0.08 eV per atom and volumes by 2% on average. Its competing phases and elements may have used any of our builds. Put on one zero, their energies agreed within 0.13 meV per atom in nine of ten, but about one magnetic run in fifty ended in another state."}, "notes": ["A learned potential took the relaxation's first steps, and DFT finished it. No distortion of lower symmetry was looked for, except any that an order of spins or orbitals brings, so the crystal may be unstable against one.", "The hull is built from a list of measured and predicted phases of these elements, in the same method. Most of those were relaxed by a learned potential and then loosely by DFT, which in a few left the potential's cell as it was.", "In our tests the cohesive energies of 22 transition metals missed by 0.4 eV per atom on average, and a compound carries its elements' errors in proportion.", "The states at the Fermi level are averaged over about 0.1 eV.", "The formation energy is relative to ω-Zr (lower in r²SCAN than its usual form), ferromagnetic fcc Co (lower in r²SCAN than its usual form) and fcc Al.", "r²SCAN puts the magnetic metals Cr, Fe and Co too low in energy beside many of their compounds, so one that has been made can seem unstable, most of all where that element is among its competing phases. In our tests, the formation energies of CoSb, Co₂P, Zr₂Co, HfCo₂, FeGe, FeSi and Cr₃Si lay about 0.1 to 0.2 eV per atom above measured ones, but those of Pt's alloys with Cr or Fe (CrPt₃, FePt, FePt₃ and Fe₃Pt) lay about as far below.", "r²SCAN can give a metal moments that are too large, or that the real one lacks, and can choose the wrong order."], "values": {"formation_energy_eV_per_atom": -0.365, "energy_above_hull_meV_per_atom": 81, "cohesive_energy_eV_per_atom": 5.25, "band_gap_eV": 0.0, "states_at_fermi_level_per_eV_per_atom": 0.79, "unenhanced_sommerfeld_coefficient_mJ_per_K2_per_mol_of_atoms": 1.86, "density_g_per_cm3": 6.62, "volume_Å3_per_atom": 16.43, "magnetic_order": "antiferromagnetic", "kind_of_order_is_decided_in_this_method": true, "net_moment_μB_per_formula_unit": 0.0, "dimensions_of_bonding": 3, "is_polar": false, "nearest_neighbours_Å": {"Co–Co": 2.37, "Zr–Co": 2.6, "Co–Al": 2.81}, "neighbours": {"Zr": "6 Co (2 at 2.60 and 4 at 2.71 Å), 4 Al at 3.07 Å and 2 Zr at 3.32 Å", "Co": "1 Co at 2.37 Å, 6 Zr (2 at 2.60 and 4 at 2.71 Å) and 2 Al at 2.81 Å", "Al": "4 Co at 2.81 Å and 8 Zr at 3.07 Å"}, "shortest_distances_of_other_pairs_Å": {"Al–Al": 3.32}, "lowest_mixture_of_other_formulas": [{"formula": "Co2ZrAl", "space_group": "Fm-3m", "share_of_atoms": 0.457, "formation_energy_eV_per_atom": -0.513, "structure_is_from": "the Materials Project"}, {"formula": "ZrCo", "space_group": "Pm-3m", "share_of_atoms": 0.343, "formation_energy_eV_per_atom": -0.318, "structure_is_from": "the Materials Project"}, {"formula": "Zr4Al3", "space_group": "P6/mmm", "share_of_atoms": 0.2, "formation_energy_eV_per_atom": -0.512, "structure_is_from": "the Materials Project"}], "energy_above_that_mixture_meV_per_atom": 81}, "structure": {"cell": {"a": 7.031, "c": 3.324}, "sites": [["Zr", "4g", 0.1792, 0.6792, 0], ["Co", "4h", 0.3808, 0.8808, 0.5], ["Al", "2b", 0, 0, 0.5]], "relaxed_in": "r²SCAN", "before_relaxation": {"source": "a calculated one from the Alexandria database", "space_group": "P4/mbm", "cell": {"a": 6.921, "c": 3.389}, "sites": [["Zr", "4g", 0.1745, 0.6745, 0], ["Co", "4h", 0.3721, 0.8721, 0.5], ["Al", "2b", 0, 0, 0.5]]}}, "notes_on_the_results": {"notes": ["Another structure of this formula, one from OQMD in space group Immm, lies 14 meV per atom below the crystal. That structure has a formation energy of −0.379 eV per atom and 16.2 Å³ per atom, and is listed with 5 atoms in its primitive cell. On its own mesh of k-points, that structure's gap is zero in r²SCAN.", "The relaxed crystal is itself among the listed phases, one built by analogy with a form of Zr₂Co₂In."]}, "run_times": {"relaxation_and_ground_state": ["The learned potential PET-OMat, first guess at the structure, which DFT may not use (10 atoms): 6 s on 4 vCPUs (AMD EPYC).", "r²SCAN single point, 8 runs (10 atoms): from 13 s (256 k-points, light settings) to 1.8 min (256 k-points, spin-polarised, light settings) on 4 vCPUs (Intel Xeon), summing to 5.2 min.", "r²SCAN single point, 6 runs (spin-polarised): from 9 s (20 atoms, 128 k-points, light settings) to 15 s (10 atoms, 500 k-points) on 16 vCPUs (Intel Xeon), summing to 76 s.", "r²SCAN relaxation, 2 runs (10 atoms, 224 k-points, spin-polarised): 12 s (6 steps) and 14 s (4 steps) on 16 vCPUs (Intel Xeon).", "r²SCAN single point, 2 runs (20 atoms, spin-polarised, light settings): 46 s (128 k-points) and 1.7 min (160 k-points) on 16 vCPUs (Intel Xeon).", "r²SCAN single point with band energies (10 atoms, 500 k-points, bands at 246 k-points, spin-polarised): 33 s on 16 vCPUs (Intel Xeon).", "Together these used 97 vCPU-minutes."]}}